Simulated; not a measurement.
{"formula": "BaZn3Sn4O12", "space_group": "Im-3", "property": "lattice thermal conductivity", "of": {"temperature_K": 300}, "method": {"name": "the phonons' Boltzmann equation with three-phonon, four-phonon and isotope scattering, and wave-like tunnelling between branches, on forces from r²SCAN", "program": "The DFT code, phono3py 4.13 and FourPhonon 1.3, with our own scripts for the force constants", "known_error": "In our test of r²SCAN near 300 K on 44 crystals that are bonded in three dimensions, it lay typically 13% above single crystals' measured values and 50% above polycrystals', and one in ten was off by a factor of 2."}, "notes": ["The crystal is taken as perfectly ordered, and any mixing of its elements on one kind of site, as in a solid solution, would usually lower the conductivity, and greatly if their masses differ widely.", "The conductivity is a mean over directions, for the perfect lattice as it is at 0 K, whether or not that survives to this temperature.", "The force constants were fitted to the forces in 50 randomly displaced supercells, with Born charges found by perturbation theory with r²SCAN.", "The strongest bonds set the cubic forces' share, which says little of a loosely held atom.", "The carriers' medians are weighted by the heat that each mode carries, and that of the free path needn't be the product of the other two. These medians follow whichever modes still carry the heat, so more scattering can raise them.", "Branches are counted from the lowest at each wavevector.", "The phonons' mesh has 343 wavevectors, and a listed mode's share of the heat is that of all its equivalent wavevectors together. The modes nearest Γ also stand for the longer waves that the mesh misses, so their shares, and those of the lowest frequencies, depend on the mesh.", "Tunnelling between branches is in the conductivity, and is left out of the shares of the heat and of the medians.", "Wavevectors q are in the reciprocal axes of the conventional cell.", "The values leave out spin–orbit coupling.", "The remaining notes are on the crystal's structure and ground state.", "The gap of an oxide of Zn, Cd, In or tetravalent Sn in r²SCAN is often half the real one."], "values": {"conductivity_W_per_m_K": 6.2, "isotopically_pure_conductivity_W_per_m_K": 6.6, "conductivity_in_100_nm_grains_W_per_m_K": 4.5, "frequency_below_which_heat_is_carried_in_100_nm_grains_cm-1": {"50%": 95, "90%": 245}, "percent_of_heat_by_the_lowest_three_branches_in_100_nm_grains": 30, "lattice_thermal_diffusivity_mm2_per_s": 2.2, "isochoric_heat_capacity_MJ_per_m3_K": 2.77, "heat_carriers": {"median_free_path_nm": 27, "median_speed_km_per_s": 2.9, "median_lifetime_ps": 7.9, "percent_of_heat_capacity_that_carries_half_the_heat": 0.88}, "frequency_below_which_heat_is_carried_cm-1": {"50%": 82, "90%": 210}, "percent_of_heat_by_frequency_cm-1": {"0 to 50": 23, "50 to 100": 43, "100 to 150": 13, "150 to 200": 10, "200 to 250": 5, "250 to 300": 2, "over 300": 5}, "percent_of_heat_by_branch": {"1": 18, "2": 11, "3": 15, "4": 8, "5": 6, "6": 14, "7 to 60": 27}, "modes_that_carry_the_most_heat": [{"branch": 3, "at": "q = (1/7, 1/7, 0)", "equivalent_wavevectors": 12, "frequency_cm-1": 55, "speed_km_per_s": 6.0, "lifetime_ps": 19, "percent_of_heat": 13.2}, {"branch": 1, "at": "q = (1/7, 1/7, 0)", "equivalent_wavevectors": 12, "frequency_cm-1": 28, "speed_km_per_s": 3.1, "lifetime_ps": 58, "percent_of_heat": 10.9}, {"branch": 6, "at": "q = (2/7, 1/7, 1/7)", "equivalent_wavevectors": 24, "frequency_cm-1": 95, "speed_km_per_s": 5.5, "lifetime_ps": 8.6, "percent_of_heat": 7.4}, {"branch": 2, "at": "q = (1/7, 1/7, 0)", "equivalent_wavevectors": 12, "frequency_cm-1": 33, "speed_km_per_s": 3.5, "lifetime_ps": 20, "percent_of_heat": 4.7}, {"branch": 1, "at": "q = (2/7, 1/7, 1/7)", "equivalent_wavevectors": 24, "frequency_cm-1": 49, "speed_km_per_s": 2.8, "lifetime_ps": 14, "percent_of_heat": 3.2}, {"branch": 2, "at": "q = (2/7, 1/7, 1/7)", "equivalent_wavevectors": 24, "frequency_cm-1": 50, "speed_km_per_s": 2.6, "lifetime_ps": 13, "percent_of_heat": 2.6}, {"branch": 6, "at": "q = (2/7, 2/7, 0)", "equivalent_wavevectors": 12, "frequency_cm-1": 108, "speed_km_per_s": 5.1, "lifetime_ps": 6.2, "percent_of_heat": 2.1}, {"branch": 1, "at": "q = (2/7, 0, 0)", "equivalent_wavevectors": 6, "frequency_cm-1": 39, "speed_km_per_s": 3.0, "lifetime_ps": 28, "percent_of_heat": 2.1}], "heat_capacity_weighted_anharmonic_linewidth_percent_of_frequency": 2.0, "cubic_forces_at_classical_thermal_displacements_percent_of_harmonic": 15, "four_phonon_percent_of_heat_carrying_phonons_scattering": 8, "tunnelling_percent_of_conductivity": 9}, "structure": {"cell": {"a": 7.794}, "sites": [["Ba", "2a", 0, 0, 0], ["Zn", "6b", 0, 0.5, 0.5], ["Sn", "8c", 0.25, 0.25, 0.25], ["O", "24g", 0, 0.1814, 0.3104]], "relaxed_in": "r²SCAN", "starting_structure": "a calculated one from the Alexandria database"}, "ground_state": {"method": "r²SCAN", "program": "dft", "energy_above_hull_meV_per_atom": 79, "magnetic_order": "none"}, "notes_on_the_results": {"notes": ["The conductivity would be 10% higher without four-phonon scattering, and 1% higher in the relaxation-time approximation.", "Our own correction for the longest sound waves, which phono3py's mesh samples poorly, gives 14% of the conductivity.", "The grains' walls are taken to scatter every phonon. The conductivity in grains includes 0.59 W/(m K) of tunnelling, which was calculated again with the walls' scattering added to the modes' widths.", "Tunnelling isn't calculated again for the mean values without four-phonon scattering and with one isotope of each element, but is held at 0.58 W/(m K).", "By the fitted force constants, the lowest optical mode at Γ is 55 cm⁻¹, with 81% of its kinetic energy on Zn; and the lowest mode of the waves that double the cell, at N, is 62 cm⁻¹, moving the atoms mostly across the wavevector, with 86% of its kinetic energy on Zn. A mode can be low because its atoms are heavy, so these shares needn't show which atom is held most loosely.", "A separate calculation of its harmonic spectrum, by frozen waves, found no imaginary mode at its own wavevectors."]}, "run_times": {"this_property": ["Drawing of randomly displaced supercells: 1 s on 4 vCPUs (AMD EPYC).", "r²SCAN single point, 54 runs: from 6 s (60 atoms, 9 k-points) to 54 s (100 atoms, 12 k-points) on 16 vCPUs, summing to 19 min.", "r²SCAN DFPT permittivity and Born charges with their ground state (20 atoms, 4×4×4 k-mesh, further k-points of its own for the field's response): 25 s on 16 vCPUs (Intel Xeon).", "phono3py and FourPhonon, phonon Boltzmann transport with three-phonon scattering and randomly sampled four-phonon processes, after a fit of force constants to given forces (20 atoms, 343 three-phonon q-points): 2.0 min on 16 vCPUs (Intel Xeon).", "Together these used 5.7 vCPU-hours."]}}